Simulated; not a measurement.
{"formula": "Ba2YCu4O8", "space_group": "Cmmm", "property": "relaxed structure and ground state", "method": {"name": "HSEsol", "program": "dft", "in_general": "The crystal is relaxed with density functional theory in a plane-wave PAW code, using HSEsol, a hybrid of PBEsol with a quarter of exact exchange at short range, with spin. DFT starts from a learned potential's guess (PET-MAD or PET-OMat) where that lies near the starting structure, and from the starting structure too where the guess goes far. A few collinear magnetic orders are tried wherever a moment survives, and the relaxation keeps the starting symmetry unless such an order lowers it. All this is at 0 K, for perfectly ordered crystals, without zero-point energy, spin–orbit coupling, a Hubbard U or long-range dispersion forces. Here r²SCAN relaxes each crystal first and searches its magnetic orders. HSEsol then relaxes it again on a coarser k-mesh, and its energy is corrected to the usual mesh by the change that r²SCAN shows between the two. In HSE06, where we tested it, that leaves an error of about 2 meV per atom in an insulator, and up to 20 in a metal. Where both functionals give a crystal no moments and a gap of over 0.15 eV, and r²SCAN shows that the coarser mesh displaces its structure, that is corrected in the same way.", "caveats": ["HSEsol keeps HSE06's screening length, which HSE06's authors chose partly by its agreement with 13 solids' measured band gaps, and this crystal may have been among them."]}, "structure": {"cell": {"a": 3.814, "b": 27.086, "c": 3.823}, "sites": [["Ba", "4i", 0, 0.1324, 0], ["Y", "2a", 0, 0, 0], ["Cu", "4j", 0, 0.287, 0.5], ["Cu", "4j", 0, 0.4403, 0.5], ["O", "4i", 0, 0.4476, 0], ["O", "4j", 0, 0.0521, 0.5], ["O", "4j", 0, 0.2188, 0.5], ["O", "4j", 0, 0.3532, 0.5]], "relaxed_in": "HSEsol", "starting_structure": "a measured one from the Crystallography Open Database", "before_relaxation": {"space_group": "Cmmm", "cell": {"a": 3.871, "b": 27.231, "c": 3.84}, "sites": [["Ba", "4i", 0, 0.135, 0], ["Y", "2a", 0, 0, 0], ["Cu", "4j", 0, 0.287, 0.5], ["Cu", "4j", 0, 0.4386, 0.5], ["O", "4i", 0, 0.4475, 0], ["O", "4j", 0, 0.0521, 0.5], ["O", "4j", 0, 0.2182, 0.5], ["O", "4j", 0, 0.3544, 0.5]]}}, "values": {"volume_Å3_per_atom": 13.17, "density_g_per_cm3": 6.27, "formation_energy_eV_per_atom": -1.795, "band_gap_eV": 0.91, "least_direct_gap_eV": 1.31, "magnetic_order": "ferrimagnetic", "net_spin_moment_μB_per_formula_unit": 1.0, "largest_atomic_spin_moment_μB": 0.67}, "measured": ["Measured at 295 K: a = 3.871 Å, b = 27.231 Å and c = 3.840 Å (Lightfoot et al., Acta Crystallographica C, 1991; COD 1000031). The relaxed volume is 2.4% smaller. In the measured cell, the relaxed fractional coordinates put every atom within 0.08 Å of its measured place."], "notes_on_the_results": {"notes": ["Relaxed Ba₂YCu₄O₈: space group Cmmm, 15 atoms in the primitive cell, 13.17 Å³ per atom, 6.27 g/cm³", "Neighbours: Ba has 10 O (4 at 2.73, 4 at 2.89 and 2 at 3.02 Å). Y has 8 O at 2.38 Å [YO₈ cube]. Cu1 has 4 O (1 at 1.79, 1 at 1.85 and 2 at 1.91 Å) [CuO₄ square, angles 85 to 95°]. Cu2 has 5 O (4 at 1.92 and 1 at 2.36 Å) [CuO₅ square pyramid]. O1 and O2 have 2 Cu at 1.92 Å (168° apart), 2 Y at 2.38 Å and 2 Ba at 2.89 Å. O3 has 3 Cu (1 at 1.85 and 2 at 1.91 Å) and 2 Ba at 3.02 Å. O4 has 2 Cu at 1.79 and 2.36 Å (180° apart) and 4 Ba at 2.73 Å. The shortest Cu–Cu distance is 2.77 Å, Y–Cu 3.15 Å, Ba–Cu 3.34 Å, Ba–Y 3.59 Å, Ba–Ba 3.81 Å and Y–Y 3.81 Å.", "Formation energy: −1.795 eV per atom, from bcc Ba (space group Im-3m), hcp Y (space group P6_3/mmc, ferromagnetic in the lowest state that our search found in HSEsol, unlike the real metal), fcc Cu (space group Fm-3m) and O₂ molecules.", "Magnetism: ferrimagnetic, with a net moment of 1.00 μB per formula unit (μ₀M = 0.059 T). Spins are parallel out to 3.23 Å, and opposed in all of the Cu2–Cu2 pairs at 3.82 Å and in none of the Cu1–Cu2 pairs at 4.15 Å. The pairs that O bridges at over 140° are Cu–O–Cu at 3.82 Å (168°), all opposed; and Cu–O–Cu at 4.15 Å (180°), all parallel. The moments within atomic spheres, whose radii are about 0.4 of each atom's shortest bond and so grow with it, are Cu1 0.64 and 0.13; Cu2 ±0.67; O3 0.08 and 0.02; O4 0.05 and 0.00 μB. This order is the lowest that a search in r²SCAN found from ten collinear starts. r²SCAN ranked the orders without a gap, which changes the couplings, so an order that wasn't tried in HSEsol may lie lower. HSEsol didn't give both parallel and opposed spins in states that can be compared, so no energy between orders is given. In r²SCAN itself, the best order with opposed spins lies 40 meV per magnetic atom below parallel spins.", "This state shifts atoms by up to 0.08 Å, which is averaged out in the structure above. Before that averaging, half of Cu1 has 4 O at 1.81 to 2.01 Å and half has 4 O (1 at 1.78, 2 at 1.83 and 1 at 1.84 Å); half of Cu2 has 5 O (2 at 1.92, 2 at 1.93 and 1 at 2.28 Å) and half has 5 O (4 at 1.91 and 1 at 2.43 Å).", "r²SCAN had relaxed the crystal to 13.43 Å³ per atom.", "Band gap (HSEsol): 0.91 eV, indirect. Both edges belong to the minority spin. The least direct gap within one spin is 1.31 eV. That is in the zone of the magnetic cell, which is twice as large as the crystal's primitive cell and folds its bands. On this structure r²SCAN has no gap."]}, "run_times": {"this_calculation": ["r²SCAN single point, 11 runs (15 atoms): from 12 s (60 k-points, spin-polarised) to 45 s (112 k-points, spin-polarised, light settings) on 4 vCPUs, summing to 4.7 min.", "r²SCAN single point, 21 runs (spin-polarised): from 9 s (15 atoms, 196 k-points, light settings) to 88 s (30 atoms, 243 k-points) on 16 vCPUs, summing to 13 min.", "r²SCAN relaxation, 3 runs (spin-polarised): from 14 s (15 atoms, 196 k-points, 5 steps) to 85 s (30 atoms, 242 k-points, 4 steps) on 16 vCPUs (AMD EPYC), summing to 2.0 min.", "r²SCAN single point (30 atoms, 60 k-points, spin-polarised, light settings): 2.4 min on 16 vCPUs (Intel Xeon).", "r²SCAN+U single point, 13 runs: from 9 s (15 atoms, 112 k-points, light settings) to 52 s (30 atoms, 16 k-points, spin-polarised, light settings) on 4 vCPUs (AMD EPYC), summing to 5.3 min.", "r²SCAN+U single point, 23 runs (spin-polarised): from 12 s (30 atoms, 60 k-points, light settings) to 1.9 min (30 atoms, 98 k-points, light settings) on 16 vCPUs, summing to 14 min.", "r²SCAN+U search for the lowest filling of the orbitals, 2 runs (spin-polarised, light settings): 37 s (30 atoms, 9 k-points) and 2.5 min (15 atoms, 20 k-points) on 4 vCPUs (AMD EPYC).", "HSEsol single point, 3 runs (30 atoms, 30 k-points, spin-polarised): 22 to 38 min each on 32 vCPUs, summing to 83 min.", "HSEsol single point, 2 runs (15 atoms, 60 k-points, spin-polarised): 11 to 14 min each on 16 vCPUs (Intel Xeon).", "PBEsol+U single point, 7 runs (spin-polarised): from 13 s to 27 s (both of those: 30 atoms, 9 k-points) on 4 vCPUs (AMD EPYC), summing to 2.3 min.", "PBEsol+U search for the lowest filling of the orbitals, 3 runs (30 atoms, 9 k-points, spin-polarised, light settings): 43 s to 6.8 min each on 4 vCPUs (AMD EPYC), summing to 8.3 min.", "HSEsol single point, with its SCF unconverged, 2 runs (30 atoms, 30 k-points, spin-polarised): 3.6 to 3.9 min each on 32 vCPUs.", "HSEsol relaxation, 3 runs (30 atoms, 30 k-points, spin-polarised): from 57 min (8 steps) to 77 min (10 steps) on 32 vCPUs, summing to 3.5 h.", "HSEsol relaxation (15 atoms, 60 k-points, spin-polarised, 8 steps): 39 min on 16 vCPUs (Intel Xeon).", "r²SCAN single point with band energies (30 atoms, 243 k-points, bands at 164 k-points, spin-polarised): 1.7 min on 16 vCPUs (AMD EPYC).", "HSEsol single point with band energies, 2 runs (30 atoms, 48 k-points, bands at 4 k-points, spin-polarised): 13 to 29 min each on 32 vCPUs (AMD EPYC).", "Together these used 210 vCPU-hours."]}}